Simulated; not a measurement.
{"material": "amorphous Hf₅₆La₃₀Si₁₄ oxide", "family": "amorphous high-κ oxides", "design": {"base": "Hf", "second": "La", "second_percent": 30, "third": "Si", "third_percent": 14, "fourth": null, "fourth_percent": 0, "nitrogen": 0}, "nominal_atomic_percent": {"Hf": 19.65, "La": 10.53, "O": 64.91, "Si": 4.91}, "method": "One cell of this glass, which learned potentials quenched from the melt and DFT then relaxed. One cell's values scatter about the glass's. Springs kept the hot anions from pairing. So fast a quench leaves more disorder than a real glass has, and the composition may really crystallise or unmix. VASP then calculated the cells in r²SCAN+rVV10 at one k-point, without spin. A cell counts as relaxed if no force is over 0.15 eV/Å. A learned potential proposes how the ions follow a strain or a field, and directions in which it slides are pinned. That can leave one cell's modulus a fifth too high. The moduli are Voigt's averages, an upper bound. Neighbours are counted within 1.32 times the cation's usual distance to its three nearest anions, and their means are over the cations. The mean bond length averages each kind of bond's median. The formation energy is from the elements' crystals and molecules, whose runs had their own cutoff and k-meshes, with no correction. The electrons' responses are plain r²SCAN's. The spectrum is of independent electrons on a finer mesh, with the empty bands raised by HSE06's shift. Tauc's line is fitted where α is 30,000 to 200,000 per cm, and no gap is given where it ends well below the cells' lowest transitions. The index is at 633 nm, from ε∞ in a finite field, with that spectrum's dispersion.", "check_against_measurements": {"summary": "Against measurements on dense films and bulk glasses of oxides and oxynitrides, this method's mean error, and its root-mean-square error in a change, were: density 1% low and 5% (45 cases); Young's modulus 18% low and 21% (29 cases); index 1% high and 3% (34 cases); dielectric constant κ 3% low and 37% (76 cases); Tauc gap 13% low and 23% (31 cases, and 1 with no value). Over amorphous materials of all sorts, they were 1% high and 2% for 50 bond lengths, and 1% high and 13% for 53 coordination numbers. No formation energy or thermal conductivity was compared.", "properties": {"density": {"bar": "met", "least_change_taken_as_resolved": "12%"}, "Young's modulus": {"bar": "missed, with an error in a change of 21% (23% among films), against a bar of 11% and 64% for predicting no change", "least_change_taken_as_resolved": "26%"}, "refractive index": {"bar": "missed, with an error in a change of 4.1% among films, against a bar of 3.5% and 19% for predicting no change", "least_change_taken_as_resolved": "7%"}, "dielectric constant κ": {"bar": "missed, with an error in a change of 37% (45% among films), against a bar of 15% and 90% for predicting no change", "least_change_taken_as_resolved": "57%"}, "Tauc gap": {"bar": "missed, with an error in a change of 23%, against a bar of 9% and 39% for predicting no change", "least_change_taken_as_resolved": "26%"}, "mean bond length": {"bar": "missed, with an error in a change of 2.7% among films, against a bar of 2% and 22% for predicting no change", "least_change_taken_as_resolved": "4%"}, "mean coordination number": {"bar": "missed, with an error in a change of 13% (15% among films), against a bar of 10% and 69% for predicting no change", "least_change_taken_as_resolved": "17%"}}}, "known_limit": "In the comparison with measurements, five of nine films with much La or Zr had a calculated κ of 1.6 to 1.8 times the measured one, though two of LaLuO₃ had a third too little. So a rise in κ that comes from adding either may not be real.", "atoms_in_the_cell": {"Hf": 19, "La": 10, "O": 63, "Si": 5}, "density_g_per_cm3": 7.406, "youngs_modulus_gpa": 119.489, "mean_coordination": 6.235, "mean_bond_length_angstrom": 2.195, "formation_energy_ev_per_atom": -3.663, "static_dielectric_constant": 17.462, "refractive_index": 1.986, "tauc_gap_ev": 5.635, "bulk_modulus_gpa": 112.882, "shear_modulus_gpa": 45.139, "electronic_dielectric_constant": 3.842, "hse06_gap_between_levels_at_gamma_ev": 5.424, "failures": [], "structure_from_the_learned_potential": {"cubic_cell_side_angstrom": 11.016, "positions_angstrom": {"Hf": [[2.051, 7.254, 8.257], [5.559, 3.733, 5.83], [9.936, 7.161, 2.649], [9.496, 6.994, 10.007], [7.936, 6.701, 5.816], [8.369, 4.393, 3.565], [10.73, 8.651, 5.924], [4.095, 6.543, 0.35], [9.272, 2.832, 6.347], [1.993, 8.662, 3.065], [4.58, 1.159, 3.895], [7.023, 7.375, 1.072], [10.637, 5.51, 7.224], [1.064, 8.708, 0.064], [4.542, 9.704, 1.556], [9.462, 10.277, 0.905], [3.658, 4.324, 9.231], [2.09, 5.72, 4.81], [6.904, 4.813, 8.6]], "La": [[3.391, 9.456, 5.954], [10.92, 0.98, 3.764], [1.751, 2.486, 6.982], [2.371, 1.011, 0.083], [9.81, 1.825, 9.784], [6.015, 8.526, 8.678], [5.214, 6.634, 3.777], [0.857, 4.803, 1.234], [7.481, 9.804, 3.935], [6.291, 1.689, 0.853]], "O": [[5.088, 3.921, 7.88], [2.653, 1.986, 4.359], [8.981, 1.253, 7.71], [8.984, 2.637, 4.34], [6.758, 6.442, 7.414], [3.046, 4.803, 0.137], [0.198, 8.922, 2.005], [7.282, 0.51, 6.143], [7.686, 7.868, 10.197], [4.004, 4.942, 5.318], [5.776, 2.72, 4.039], [0.979, 4.49, 5.861], [8.156, 0.51, 0.065], [3.774, 7.997, 7.681], [2.432, 9.755, 1.185], [0.935, 6.806, 3.383], [3.402, 7.548, 1.97], [2.448, 4.445, 3.14], [9.46, 7.985, 4.451], [8.354, 5.813, 0.395], [5.206, 10.518, 7.665], [0.889, 9.18, 7.608], [9.497, 10.27, 5.98], [5.237, 8.292, 0.064], [4.824, 1.762, 6.189], [2.384, 5.278, 8.127], [1.987, 10.024, 9.694], [1.064, 6.97, 6.33], [1.221, 2.422, 2.118], [4.631, 0.184, 0.213], [7.381, 3.528, 7.022], [7.794, 3.58, 1.782], [2.836, 2.549, 9.356], [9.5, 7.332, 6.95], [10.238, 9.01, 10.332], [6.808, 5.1, 4.866], [2.413, 7.387, 10.285], [9.968, 3.746, 0.169], [10.528, 3.54, 7.819], [0.0, 0.418, 0.458], [5.296, 10.621, 5.079], [6.61, 8.023, 5.194], [5.26, 5.683, 9.763], [8.63, 8.519, 1.677], [10.847, 6.815, 0.606], [3.492, 10.154, 3.373], [5.843, 0.209, 2.545], [0.168, 6.63, 8.895], [7.472, 3.517, 10.254], [10.083, 5.066, 2.797], [3.132, 7.544, 4.592], [7.926, 6.429, 2.976], [7.923, 9.763, 8.091], [8.872, 5.466, 8.752], [9.274, 4.979, 5.7], [6.032, 8.573, 2.489], [10.965, 1.751, 5.819], [3.807, 2.17, 2.114], [2.432, 0.172, 7.177], [5.608, 5.957, 1.532], [1.051, 9.582, 4.674], [9.159, 10.982, 2.781], [0.562, 0.884, 8.668]], "Si": [[8.426, 4.195, 0.403], [8.468, 10.855, 7.11], [2.557, 2.834, 2.955], [1.414, 10.591, 8.285], [5.685, 0.408, 6.47]]}}, "structure_relaxed_by_dft": {"cubic_cell_side_angstrom": 10.995, "positions_angstrom": {"Hf": [[2.042, 7.227, 8.23], [5.551, 3.738, 5.812], [9.906, 7.14, 2.636], [9.474, 6.995, 9.972], [7.934, 6.705, 5.793], [8.333, 4.375, 3.575], [10.704, 8.627, 5.926], [4.087, 6.535, 0.344], [9.266, 2.815, 6.334], [1.977, 8.644, 3.053], [4.588, 1.168, 3.893], [7.003, 7.36, 1.07], [10.602, 5.49, 7.234], [1.063, 8.69, 0.055], [4.537, 9.686, 1.566], [9.456, 10.253, 0.91], [3.651, 4.325, 9.215], [2.075, 5.703, 4.797], [6.9, 4.801, 8.568]], "La": [[3.392, 9.437, 5.921], [10.92, 0.963, 3.759], [1.761, 2.494, 6.968], [2.372, 1.002, 0.062], [9.803, 1.827, 9.778], [5.986, 8.496, 8.649], [5.196, 6.622, 3.763], [0.856, 4.81, 1.252], [7.467, 9.785, 3.929], [6.283, 1.7, 0.858]], "O": [[5.069, 3.954, 7.836], [2.65, 1.99, 4.341], [8.976, 1.243, 7.711], [8.96, 2.622, 4.338], [6.774, 6.443, 7.416], [3.018, 4.809, 0.127], [0.184, 8.91, 1.998], [7.257, 0.54, 6.154], [7.652, 7.844, 10.177], [3.975, 4.923, 5.297], [5.81, 2.718, 4.026], [0.947, 4.476, 5.834], [8.164, 0.538, 0.085], [3.766, 7.96, 7.645], [2.428, 9.737, 1.189], [0.932, 6.769, 3.332], [3.403, 7.537, 1.968], [2.453, 4.443, 3.122], [9.438, 7.932, 4.46], [8.353, 5.813, 0.404], [5.178, 10.518, 7.674], [0.868, 9.157, 7.606], [9.458, 10.242, 5.955], [5.223, 8.279, 0.064], [4.796, 1.782, 6.168], [2.356, 5.246, 8.094], [2.001, 9.991, 9.667], [1.046, 6.949, 6.314], [1.238, 2.415, 2.076], [4.622, 0.182, 0.216], [7.367, 3.511, 7.008], [7.782, 3.573, 1.782], [2.861, 2.539, 9.319], [9.477, 7.329, 6.969], [10.215, 8.999, 10.304], [6.787, 5.105, 4.869], [2.414, 7.371, 10.256], [9.962, 3.743, 0.174], [10.51, 3.523, 7.823], [0.021, 0.398, 0.462], [5.293, 10.616, 5.082], [6.577, 8.013, 5.195], [5.251, 5.668, 9.753], [8.604, 8.503, 1.678], [10.822, 6.817, 0.597], [3.482, 10.134, 3.382], [5.836, 0.198, 2.544], [0.173, 6.627, 8.884], [7.464, 3.518, 10.231], [10.041, 5.053, 2.798], [3.103, 7.525, 4.576], [7.894, 6.414, 2.984], [7.903, 9.727, 8.07], [8.872, 5.442, 8.734], [9.248, 4.969, 5.702], [6.02, 8.556, 2.492], [10.946, 1.731, 5.816], [3.833, 2.177, 2.104], [2.417, 0.161, 7.132], [5.596, 5.933, 1.53], [1.041, 9.553, 4.665], [9.169, 10.94, 2.789], [0.592, 0.894, 8.676]], "Si": [[8.417, 4.195, 0.408], [8.443, 10.834, 7.097], [2.566, 2.831, 2.929], [1.418, 10.569, 8.263], [5.658, 0.429, 6.48]]}}, "run_times": ["melt and quench on the learned potential PET-MAD-S 1.6 (with VASP's single points, to correct its pressure), 6 runs (97 to 102 atoms): 4,746 to 8,978 s each on 4 vCPUs (Intel Xeon).", "r²SCAN+rVV10 relaxation in VASP, 6 runs (97 to 102 atoms): 597 to 1,633 s each on 16 vCPUs (AMD EPYC, Intel Xeon).", "r²SCAN response to a field in VASP, 4 runs (97 to 102 atoms): 1,773 to 4,221 s each on 16 vCPUs (AMD EPYC, Intel Xeon).", "r²SCAN+rVV10 force constants in VASP, 4 runs (97 to 102 atoms): 975 to 2,017 s each on 16 vCPUs (AMD EPYC).", "r²SCAN+rVV10 elastic constants in VASP, 6 runs (97 to 102 atoms): 1,821 to 9,295 s each on 16 vCPUs (AMD EPYC, Intel Xeon).", "HSE06 levels in VASP, 4 runs (97 to 102 atoms): 374 to 515 s each on 16 vCPUs (AMD EPYC, Intel Xeon).", "r²SCAN optical spectrum in VASP, 4 runs (97 to 102 atoms): 1,276 to 1,718 s each on 16 vCPUs (AMD EPYC)."]}